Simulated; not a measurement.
{"formula": "CoAl", "space_group": "Pm-3m", "property": "surface energy and work function", "of": {"face": "(1 1 1)", "terminations": ["Co, with Al at 0.82 Å beneath it as cut", "Al, with Co at 0.82 Å beneath it as cut"]}, "method": {"name": "r²SCAN on a slab", "program": "dft", "known_error": "In our r²SCAN tests on four faces of Fe and Ni, work functions were 0.25 to 1.0 eV too low, and Fe's mean surface energy matched measurement; other magnets' are untested."}, "notes": ["The slab was started in the crystal's magnetic order, and no other was tried at the face.", "The surface stress is rough: in our test on one face of a metal, it went from 0.8 to 1.9 N/m with the mesh and the thickness.", "The moments are sizes, for each element's outermost atoms, however deep those lie. Each is within a sphere whose radius is about 0.4 of its atom's shortest bond, so a change in that bond at the face changes the value by that alone.", "The slab's two sides differ, so its energy and stress are their means, and any pair of numbers is in the order of the terminations.", "The slab is bare and stoichiometric. A learned potential (PET-OMat) chose its cut and starting positions, from which r²SCAN relaxed it, with its middle held. A reconstruction may have been missed, and no other thickness was tried.", "The remaining notes are on the crystal's structure and ground state.", "r²SCAN can give a metal moments that are too large, or that the real one lacks, and can choose the wrong order."], "caution": "The crystal's structure or ground state is in some doubt; see the notes after the results.", "structure": {"cell": {"a": 2.834}, "sites": [["Co", "1a", 0, 0, 0], ["Al", "1b", 0.5, 0.5, 0.5]], "relaxed_in": "r²SCAN", "starting_structure": "a calculated one from the Materials Project", "slab": {"atoms": 28, "thickness_A": 11.4, "surface_cell": {"a": 3.97, "b": 7.0, "gamma": 90.0}}}, "values": {"mean_surface_energy_J_per_m2": 2.85, "work_function_eV": [4.03, 4.68], "mean_tensile_surface_stress_averaged_over_directions_N_per_m": 1.3, "outer_atoms_move_out_from_slab_middle_A": [{"Co": -0.13}, {"Al": -0.02}], "moment_within_spheres_of_topmost_atoms_μB": [{"Co": 1.76}, {"Co": 0.86}], "their_moment_within_spheres_in_the_crystal_μB": [{"Co": 0.59}, {"Co": 0.59}]}, "ground_state": {"method": "r²SCAN", "program": "dft", "energy_above_hull_meV_per_atom": 0, "magnetic_order": "antiferromagnetic"}, "notes_on_the_results": {"notes": ["The cut breaks 43.1 Co–Al (2.45 Å), 21.6 Al–Al (2.81 to 2.88 Å) and 21.6 Co–Co (2.81 to 2.88 Å) bonds per nm², for the two new faces together.", "Another cut of this face gives 2.61 J/m².", "The remaining notes are on the crystal's structure and ground state.", "In its magnetic order, a distortion strains the crystal by up to 1.7%, which is averaged out in the structure that is given."]}, "run_times": {"this_property": ["The learned potential PET-OMat, first guess at the structure, which DFT may not use (4 atoms): 14 s on 4 vCPUs (Intel Xeon).", "The learned potential PET-OMat, screening and relaxations of candidate slabs, 3 runs (at most 96 atoms): from 29 s (1 face) to 66 s (7 faces) on 16 vCPUs, summing to 2.1 min.", "r²SCAN relaxation in a fixed cell, 4 runs (spin-polarised, cell with vacuum): from 99 s (12 atoms, 130 k-points, 4 steps) to 11 min (28 atoms, 60 k-points, 5 steps) on 16 vCPUs, summing to 23 min.", "r²SCAN relaxation in a fixed cell (28 atoms, 60 k-points, spin-polarised, cell with vacuum, 7 steps): 16 min on 32 vCPUs (AMD EPYC).", "r²SCAN single point, 6 runs (spin-polarised): from 42 s (8 atoms, 2,300 k-points) to 7.7 min (28 atoms, 112 k-points, cell with vacuum) on 16 vCPUs (AMD EPYC), summing to 20 min.", "r²SCAN single point, 3 runs (4 atoms, spin-polarised): from 17 s (4,508 k-points) to 64 s (4,480 k-points) on 4 vCPUs (AMD EPYC), summing to 1.8 min.", "r²SCAN relaxation in a fixed cell, with its SCF unconverged (28 atoms, 60 k-points, spin-polarised, cell with vacuum, 2 steps): 38 min on 16 vCPUs (AMD EPYC).", "Together these used 31 vCPU-hours.", "These runs were for 5 cuts of its faces together."]}}